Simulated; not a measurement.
{"formula": "La2IrAgZn", "space_group": "P2_1/m", "property": "optical response and colour of a metal", "method": {"name": "r²SCAN", "program": "dft", "known_error": "In our tests on 21 metals, its reflectance near 633 nm missed the measured one by 4 percentage points in the median, but by 19 to 28 in copper, TiN and AuAl₂, and in an earlier test by 38 in VN."}, "notes": ["The spectrum is that of independent particles, without local fields or spin–orbit coupling. The free electrons' damping isn't calculated, but taken as 0.1 eV. The transitions between bands are smeared by 0.1 eV, and their lifetimes, which would smooth peaks and dips, are left out.", "A reflectance is a flat surface's at normal incidence, and the colour is that of its mirror reflection in daylight. They and ε are means over polarisations. The film is free-standing and has that mean ε, and the sunlight is AM1.5G. The sphere is far smaller than the wavelength, and a value for a range is a mean over photon energy. The dip is the lowest clear local minimum from 390 to 750 nm, and its place is only rough.", "r²SCAN puts the filled d bands of Ag too high, so any transitions from them begin too low, in a true metal by some tenths of an eV. r²SCAN misplaces the f levels of La, so the transitions from or to them are unreliable.", "The lowest plasmon is taken as the first energy at which ε₁ rises through zero with an ε₂ under 2, or under 5 if that zero is sharp. The strongest peak of energy loss can lie far higher. Over 8 eV ε₁ often grazes zero, so the plasmon can be many eV wide, and another zero could have counted. Its energy hasn't been tested against measurement."], "values": {"unscreened_plasma_energy_of_free_electrons_eV": 2.83, "least_unscreened_plasma_energy_over_polarisations_eV": 2.24, "polarisation_of_plasmon_and_onset": "in the direction in which the crystal conducts best", "lowest_plasmon_eV": 12.11, "interband_onset_eV": null, "reflectance_percent": {"450 nm": 46, "550 nm": 51, "633 nm": 53, "650 nm": 53}, "permittivity_at_633_nm": {"ε1": -2.2, "ε2": 16}, "dip_in_reflectance": {"wavelength_nm": 460, "reflectance_percent": 46}, "interband_ε2": {"0.5 eV": 89, "0.75 eV": 61, "1 eV": 42, "1.25 eV": 27, "1.5 eV": 20, "2 eV": 15, "3 eV": 14, "5 eV": 6.6}, "plasmonic_quality_−ε1/ε2_at_633_nm": 0.14, "colour_CIELAB": {"L*": 76, "a*": 2, "b*": 4, "C*": 4}, "sunlight_absorbed_by_an_opaque_piece_percent": 41, "daylight_through_a_10_nm_film_percent": 31, "width_of_hyperbolic_range_eV": 0.0, "absorption_of_a_small_sphere_in_water_um2_per_um3": {"400 to 700 nm": 18, "700 to 1350 nm": 6.0}, "mean_interband_ε2_from_800_to_2500_nm": 44}, "structure": {"cell": {"a": 7.728, "b": 4.34, "c": 7.829, "beta": 109.48}, "sites": [["La", "2e", 0.1309, 0.25, 0.3507], ["La", "2e", 0.2767, 0.25, 0.9573], ["Ir", "2e", 0.8697, 0.25, 0.8926], ["Ag", "2e", 0.6592, 0.25, 0.3405], ["Zn", "2e", 0.5487, 0.25, 0.661]], "relaxed_in": "r²SCAN", "starting_structure": "a calculated one from the Alexandria database"}, "ground_state": {"method": "r²SCAN", "program": "dft", "energy_above_hull_meV_per_atom": 35, "magnetic_order": "none"}, "notes_on_the_results": {"notes": ["The free electrons' plasma energy is 2.83 eV (3.3 along b, 2.9 at 28° from c and 2.2 at 48° from a). The plasmon is given for light polarised in the direction in which the crystal conducts best. With the transitions between bands, the lowest plasmon lies at 12.11 eV, where that polarisation's ε₁ rises through zero and ε₂, with the free electrons' part, is 0.86.", "For light polarised in the direction in which the crystal conducts best, the ε₂ of the transitions between bands is already over 1 at 0.3 eV, the lowest energy that is looked at, so no onset is given. A clear window, in which it stays under 1 just above the plasmon, is looked for only where the plasmon lies under 5 eV.", "At 633 nm, by axis, ε is −4.0 + 16i along b, −3.5 + 16i at 30° from a and 0.98 + 14i at 11° from c. Depending on the polarisation, the reflectance runs from 47 to 56%, a contrast of 9 points.", "The absorption of a small sphere of it in water has no strong, clear peak between 0.5 and 5 eV, but rises to 76 μm² per μm³ by 5 eV. The sphere's plasmon needs ε₁ near −3.5 and a small ε₂.", "From 1.89 eV to 3.11 eV, ε₁ is negative for one polarisation and positive for another, and that is the widest of several such stretches. But to count as hyperbolic it has to be larger in size than ε₂ in both, and no such range is 0.05 eV wide. Within that stretch it comes nearest at 2.95 eV, where ε is −2.1 + 14i at 51° from a and 2.1 + 14i at 32° from c."]}, "run_times": {"this_property": ["r²SCAN single point with independent-particle optics (10 atoms, 250 k-points, 199 bands, k·p interpolation between the k-points): 77 s on 16 vCPUs (AMD EPYC)."]}}